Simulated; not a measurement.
{"property": "adsorption energy", "adsorbate": "Si(nPr)Cl3", "adsorbate_name": "trichloro(propyl)silane", "adsorbate_formula": "C3H7Cl3Si", "surface": "bare Ru(0001)", "series": ["Adsorption of Si(nPr)Cl3 on the close-packed faces of bare metals, changing the metal", "Adsorption of Si(nPr)Cl3 on the metals, nitrides and oxides that meet in selective deposition, changing the surface", "Adsorption of Si(nPr)Cl3 on Ru(0001), changing how the surface is ended"], "definition": "The energy of the slab with one adsorbate, less those of the relaxed clean slab and the free adsorbate, so that a negative one means binding. It has no zero-point, thermal or spin–orbit term.", "method": "Plane-wave PAW DFT, with a dipole correction and Gaussian smearing of 0.2 eV, extrapolated to none. r²SCAN+rVV10 relaxed the slabs at a cutoff of 570 eV with a shifted 2×2 mesh, and their energies are single points with a shifted 3×3 mesh. rev-vdW-DF2 and vdW-DF2 each relaxed the lowest structure and its references again, with no search of its own (so a looser form may be lower in it) and with the slab scaled to its own lattice, at 510 eV (570 for vdW-DF2). The free adsorbate is in a box, at Γ with 0.01 eV of smearing, relaxed from a conformer that the learned potential OrbMol chose. The DFT code's cutoffs are the middle of a smooth edge, and its single points have its search for lower electronic states. The slab's runs have no spin.", "slab": "The slab was cut from the bulk crystal, with 4 atomic layers. The lowest 2 are held at the bulk's places. Its cell has 64 Ru, and one adsorbate on one side, which is 0.99 per nm².", "search": "The learned potential PET-MAD with D3 and another learned potential proposed poses from 240 starts and 48 further moves. DFT took a few steps in 13 trials, and went on to relax 6. The search was for the whole molecule, and didn't look for its reactions, whose products may lie much lower. Starts were put in contact, so a barrier may lie between the gas and a structure here.", "known_errors": "Against 16 measured energies of NH₃ and small organic molecules on Cu, Ag, Au and Pt, r²SCAN+rVV10 failed our check. It missed them by 0.22 eV on average (31% of their mean), always binding too strongly, and changes between like cases by 0.22 eV (42%). The other methods' errors in the energies were 11% in rev-vdW-DF2, 34% in vdW-DF2 and 55% in RPBE (4 cases). None of those adsorbates had Cl or Si. Against the RPA on its own structures, on Cu, Ru, Mo and TiN, r²SCAN+rVV10 bound molecules more strongly by 0.42 eV on average (44%, in 38 cases), and atoms and radicals by 0.45 eV (12%, in 17). rev-vdW-DF2 did so by 21% and 13%. In 70 random cases, two searches that were at least as thorough as this one differed by over 0.05 eV in five (by up to 1.2 eV, or about 50%), and in a sixth only one of them found a minimum with the molecule whole. So a lower structure is missed in a few per cent or more. In 25 cases, 1.3 to 2 times the area moved the energy by 0.02 eV on average (1%), and 0.19 at most. On ten metallic faces two more held layers moved CO's and O's energies by 0.06 eV on average (2%), and by 0.13 at most.", "adsorption_energy_eV": {"r²SCAN+rVV10": -1.11, "rev-vdW-DF2": -0.87, "vdW-DF2": -0.59}, "agreement": "The 3 functionals agree on the sign. They span 0.52 eV, or 47% of r²SCAN+rVV10's value.", "lower_product_from_another_start": {"about": "So in r²SCAN+rVV10 the whole adsorbate is at best metastable. The barrier to this wasn't calculated and may be high, and other products may lie lower.", "binding": "It is split into C3H7Cl2Si (bonded to the surface's Ru) and Cl (bonded to the surface's Ru). Within the adsorbate 1 Si–Cl bond opened.", "energy_from_the_same_zero_eV": {"r²SCAN+rVV10": -3.35, "rev-vdW-DF2": -3.01, "vdW-DF2": -1.94}}, "log10_of_the_desorption_rate_per_s": {"about": "Only an estimate, which takes the binding energy for the barrier. Its prefactor of 1e16 per second is assumed, and could be off by two or three powers of ten. Each 0.1 eV of error in the energy is about another, and r²SCAN+rVV10 mostly binds too strongly, so the true rate is probably higher, and may lie outside the range. A reaction may come first.", "150 °C": {"r²SCAN+rVV10": 3, "range_over_the_functionals": [3, 9]}, "300 °C": {"r²SCAN+rVV10": 6, "range_over_the_functionals": [6, 11]}}, "in_r²SCAN+rVV10": {"geometry": {"about": "A bond here is a distance within 0.4 Å of the sum of two covalent radii, or 0.3 Å with H.", "binding": "2 of its Cl are each bonded to 1 Ru of the surface.", "bonds_to_the_surface": {"adsorbate Cl (which had bonds to 1 Si) to surface Ru": {"ang": [2.6, 2.63], "bond_index_ICOBI": [0.18, 0.16]}}, "height_of_its_lowest_Cl_over_the_outermost_Ru_ang": 2.61, "its_most_changed_bonds_free_and_adsorbed_ang": {"Si–Cl": [[2.042, 2.073], [2.041, 2.072], [2.04, 2.036]], "C–H": [[1.096, 1.107], [1.092, 1.099], [1.093, 1.099], [1.096, 1.098]]}, "largest_move_in_the_slab_but_for_H_ang": {"Ru": 0.05}, "shortest_distance_to_its_periodic_images_ang": 4.57}, "parts_of_the_energy_eV": {"straining_the_slab": 0.07, "straining_the_adsorbate": 0.06, "between_its_periodic_images_without_the_slab": -0.02, "joining_the_two_in_those_shapes": -1.22}, "rVV10's_term_within_the_whole_eV": -0.73, "bader_charges_e": {"net_on_the_adsorbate's_atoms": -0.05, "at_its_closest_bonds_before_and_after": {"adsorbate Cl (which had bonds to 1 Si)": [-0.78, -0.76], "surface Ru": [-0.06, 0.01]}}, "dipole_of_the_free_adsorbate_debye": 2.16, "work_function_clean_and_covered_eV": [5.15, 4.11], "d_band_centre_of_the_clean_site_from_the_fermi_level_eV": {"Ru": -1.59}, "other_relaxed_structures": [{"binding": "2 of its Cl are each bonded to 1 Ru of the surface.", "closest_bonds": ["adsorbate Cl (which had bonds to 1 Si) to surface Ru, 2.60 Å", "adsorbate Cl (which had bonds to 1 Si) to surface Ru, 2.64 Å"], "energy_from_the_same_zero_eV": -1.02}], "structure": {"about": "In Å, from the slab's nearest atom, with z along the outward normal.", "cell_ang": [[10.788, 0.0, 0.0], [-5.394, 9.343, 0.0], [0.0, 0.0, 27.0]], "adsorbate": ["Si -1.52 -0.78 3.54", "C 1.06 2.53 3.61", "C -0.25 1.75 3.61", "C -0.01 0.25 3.40", "H 1.61 2.35 2.68", "H 1.70 2.22 4.44", "H 0.88 3.60 3.69", "H -0.80 1.93 4.54", "H -0.89 2.12 2.80", "H 0.71 -0.14 4.14", "H 0.46 0.08 2.42", "Cl -2.06 -1.09 5.48", "Cl -3.15 0.10 2.61", "Cl -1.31 -2.65 2.67"], "nearest_atoms_of_the_slab": ["Ru 0.00 0.00 0.00", "Ru -2.74 0.00 0.05", "Ru -1.37 -2.37 0.05", "Ru 1.32 2.32 0.00", "Ru -1.36 2.34 0.00", "Ru 2.67 -0.03 0.00", "Ru -5.45 -0.01 -0.01", "Ru 1.35 -2.35 0.00", "Ru -4.09 2.34 -0.01", "Ru 4.02 2.32 0.00", "Ru -0.02 -4.71 -0.01", "Ru -2.74 -4.71 -0.01", "Ru -4.10 -2.38 -0.01", "Ru -0.03 4.66 0.00"]}}, "as_the_other_functionals_relaxed_it": {"rev-vdW-DF2": {"lattice_longer_by_percent": 0.5, "bond_from_its_Cl_to_Ru_ang": 2.6}, "vdW-DF2": {"lattice_longer_by_percent": 3.6, "binding": "No atom of it is within bonding distance of the surface, and it has no ordinary hydrogen bond.", "distance_from_its_Cl_to_Ru_ang": 3.18}}, "orbital_levels_from_the_vacuum_eV": {"about": "An empty level within 1.2 eV of the vacuum is left out.", "r²SCAN+rVV10": {"free_adsorbate": {"highest_filled": -7.87}}}, "runs_below": "They are those on the slab with its adsorbate, and any that ran out of memory. The references' had like inputs, and are left out with their warnings. The first steps were stopped after six on purpose, which the DFT code can call a failure.", "run_times": ["relaxations with a learned potential, and not DFT (78 atoms): 25 s on one shared H100.", "search for poses with the learned potential PET-MAD-S 1.6.0 and D3 (78 atoms): 960 s on 16 vCPUs (AMD EPYC).", "r²SCAN+rVV10 first steps from several poses in the DFT code, 4 runs (78 atoms): 543 to 1,161 s each on 8 vCPUs (AMD EPYC).", "r²SCAN+rVV10 relaxation, 5 runs (78 atoms): 97 to 463 s each on 8 vCPUs (AMD EPYC).", "r²SCAN+rVV10 single point, 3 runs (78 atoms): 397 to 709 s each on 8 vCPUs (AMD EPYC).", "rev-vdW-DF2 relaxation, 2 runs (78 atoms): 238 to 522 s each on 8 vCPUs (AMD EPYC).", "rev-vdW-DF2 single point, 2 runs (78 atoms): 144 to 178 s each on 8 vCPUs (AMD EPYC).", "vdW-DF2 relaxation, 2 runs (78 atoms): 520 to 799 s each on 8 vCPUs (AMD EPYC).", "vdW-DF2 single point, 2 runs (78 atoms): 132 to 140 s each on 8 vCPUs (AMD EPYC)."]}